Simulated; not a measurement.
{"formula": "Li3In3CrCl8", "space_group": "C2/m", "property": "band gap", "method": {"name": "HSE06, without phonons or spin–orbit coupling", "program": "dft", "known_error": "In our tests on 44 magnetic insulators of 3d metals, HSE06 missed the measured gap, mostly an edge of absorption, by 0.7 eV on average, and was usually too wide."}, "notes": ["HSE06 with spin–orbit coupling isn't set up here for magnets.", "Spin–orbit coupling, which is left out, may change this gap.", "The remaining notes are on the crystal's structure and ground state.", "r²SCAN+U can choose the wrong magnetic order, or give one to a crystal that really has none.", "With a U, an order of the d orbitals can distort a crystal far more than it really does."], "caution": "The crystal's structure or ground state is in some doubt; see the notes after the results.", "values": {"band_gap_eV": 1.6, "gap_type": "direct", "valence_top_at": "Γ", "conduction_bottom_at": "Γ", "least_direct_gap_eV": 1.6, "band_gap_with_spin_orbit_eV": null, "sizes_of_the_largest_moments_within_atomic_spheres_μB": {"Cr": 3.48}}, "structure": {"cell": {"a": 13.232, "b": 7.399, "c": 8.602, "beta": 120.61}, "sites": [["Li", "2a", 0, 0, 0], ["Li", "4e", 0.25, 0.25, 0], ["In", "2d", 0, 0.5, 0.5], ["In", "4f", 0.25, 0.25, 0.5], ["Cr", "2b", 0, 0.5, 0], ["Cl", "4i", 0.2297, 0, 0.1873], ["Cl", "4i", 0.2542, 0, 0.795], ["Cl", "8j", 0.0168, 0.2638, 0.8179]], "relaxed_in": "r²SCAN+U (U = 1 eV on Cr)", "starting_structure": "a calculated one from the Alexandria database"}, "ground_state": {"method": "r²SCAN+U", "program": "dft", "energy_above_hull_meV_per_atom": 54, "band_gap_eV": 0.72, "magnetic_order": "ferromagnetic", "kind_of_order_is_decided_in_this_method": false}, "notes_on_the_results": {"notes": ["Both edges belong to the majority spin.", "The remaining notes are on the crystal's structure and ground state.", "The crystal's relaxation began in space group R-3m with 15 atoms in the primitive cell, and didn't keep that symmetry.", "The magnetic order is undecided, since the lowest states are too close to rank with confidence. The spins lie 7.4 Å or more apart and hardly couple, so they would be paramagnetic at all but the lowest temperatures."]}, "run_times": {"this_property": ["HSE06 single point with band energies (15 atoms, 3×3×3 k-mesh, bands at 5 k-points, spin-polarised): 3.3 min on 16 vCPUs (Intel Xeon)."]}}